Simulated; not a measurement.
{"formula": "MnCu2Au6", "space_group": "C2/m", "property": "electric field gradients and quadrupole couplings", "method": {"name": "r²SCAN", "program": "dft", "known_error": "These runs use the DFT code's usual PAW data, as the ground state did."}, "notes": ["The gradients are for atoms at rest. Vzz is the tensor's principal value of largest size. A coupling is the size of eQVzz/h, for the isotope's tabulated quadrupole moment Q (Stone, IAEA, INDC(NDS)-0833, 2021). A site's number counts its element's sites in the structure's order.", "Spin–orbit coupling is left out, which can move the gradients at and beside Au. In our tests it moved some heavy elements' by next to nothing, and Bi's in Bi₂Se₃ by over half.", "The gradients are those of the magnetic state, whose order, uneven filling of the orbitals or slight distortion can give a site a gradient or an asymmetry that the structure's symmetry forbids. Where it makes a site's atoms differ, the largest is given. An NQR line leaves out the hyperfine field of that order, which would split it.", "The remaining notes are on the crystal's structure and ground state.", "r²SCAN can give a metal moments that are too large, or that the real one lacks, and can choose the wrong order."], "caution": "Some of these results are doubtful; see the notes after them.", "values": {"sites": {"Mn": {"Vzz_1e21_V_per_m2": -2.07, "asymmetry": 0.79, "isotope": "55Mn", "quadrupole_coupling_size_MHz": 16.5, "highest_NQR_line_MHz": 4.53}, "Cu": {"Vzz_1e21_V_per_m2": -0.8, "asymmetry": 0.58, "isotope": "63Cu", "quadrupole_coupling_size_MHz": 4.28, "highest_NQR_line_MHz": 2.26}, "Au1": {"Vzz_1e21_V_per_m2": 8.12, "asymmetry": 0.16, "Vzz_axis": "at 12° to its shortest bond (to Mn)", "isotope": "197Au", "quadrupole_coupling_size_MHz": 107, "highest_NQR_line_MHz": 53.9}, "Au2": {"Vzz_1e21_V_per_m2": -3.91, "asymmetry": 0.29, "Vzz_axis": "along a", "isotope": "197Au", "quadrupole_coupling_size_MHz": 51.7, "highest_NQR_line_MHz": 26.2}, "Au3": {"Vzz_1e21_V_per_m2": 9.95, "asymmetry": 0.47, "Vzz_axis": "at 49° to its shortest bond (to Mn)", "isotope": "197Au", "quadrupole_coupling_size_MHz": 132, "highest_NQR_line_MHz": 68.2}}}, "structure": {"cell": {"a": 8.735, "b": 4.069, "c": 8.423, "beta": 105.18}, "sites": [["Mn", "2a", 0, 0, 0], ["Cu", "4i", 0.3284, 0, 0.7731], ["Au", "4i", 0.0012, 0, 0.3186], ["Au", "4i", 0.3327, 0, 0.4423], ["Au", "4i", 0.3373, 0, 0.1002]], "relaxed_in": "r²SCAN", "starting_structure": "a calculated one from the Alexandria database"}, "ground_state": {"method": "r²SCAN", "program": "dft", "energy_above_hull_meV_per_atom": 37, "magnetic_order": "antiferromagnetic"}, "notes_on_the_results": {"notes": ["At Au2, a coarser mesh of k-points changes the gradient by 6%.", "By Löwdin's projections in the DFT code, Au1's d orbitals hold 9.76 electrons, and dxy + dx²−y² − (dxz + dyz)/2 − dz² is +0.01, with z along the axis of Vzz; Au2's d orbitals hold 9.77 electrons, and dxy + dx²−y² − (dxz + dyz)/2 − dz² is +0.01, with z along the axis of Vzz; Au3's d orbitals hold 9.73 electrons, and dxy + dx²−y² − (dxz + dyz)/2 − dz² is −0.01, with z along the axis of Vzz. These counts move charge from anions to cations, so they compare only between sites with like neighbours, and to about 0.03 electron. A positive imbalance makes Vzz more positive, but uneven p orbitals, which aren't counted, often outweigh it.", "The gradient at Au1, Au2 and Au3 is less sure than the known error says. Those of linear gold(I) were 11 to 38% too small, and those of square-planar gold(III) up to 1.9 mm/s off, most of all where the measured one is near zero.", "At Mn and Cu, a coarser mesh of k-points may change the gradient by up to a quarter, or by 0.04 × 10²¹ V/m² where it is small."]}, "run_times": {"this_property": ["r²SCAN single point with electric field gradients (18 atoms, 648 k-points, spin-polarised): 3.7 min on 16 vCPUs (Intel Xeon).", "r²SCAN single point with electric field gradients on a coarser k-mesh as a check (18 atoms, 288 k-points, spin-polarised): 58 s on 16 vCPUs (Intel Xeon).", "r²SCAN single point (18 atoms, 288 k-points, spin-polarised): 76 s on 16 vCPUs (AMD EPYC).", "Together these used 95 vCPU-minutes."]}}